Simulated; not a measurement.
{"formula": "Ta2MnPd8", "space_group": "C2/m", "property": "Bader charges", "method": {"name": "r²SCAN, with Bader's analysis of the density", "program": "our DFT code", "known_error": "In our tests on over 100 crystals, our DFT code's and VASP's mean charges of an element differed by 0.01 e in the median, and by about 0.3 e at most, in perchlorates, where our DFT code's match a calculation with all the electrons."}, "notes": ["Sites are numbered by element in the order of the structure's list, and are given only where an element's atoms differ by 0.05 e or more.", "A Bader charge is not an oxidation state: in a salt it's usually smaller, and in an alloy it also counts how the atoms share the space.", "Our own script averages the atoms' charges, and gives any maximum of the density on a bond between two like atoms of a non-metal or metalloid to those atoms.", "Electrons between the atoms, as in an electride, count as an atom's unless the density has a maximum there.", "The values leave out spin–orbit coupling.", "The remaining notes are on the crystal's structure and ground state.", "r²SCAN can give a metal moments that are too large, or that the real one lacks, and can choose the wrong order."], "structure": {"cell": {"a": 13.978, "b": 3.973, "c": 6.397, "beta": 107.21}, "sites": [["Ta", "4i", 0.2792, 0, 0.3388], ["Mn", "2a", 0, 0, 0], ["Pd", "4i", 0.0998, 0, 0.4566], ["Pd", "4i", 0.1797, 0, 0.9131], ["Pd", "4i", 0.3557, 0, 0.8027], ["Pd", "4i", 0.4568, 0, 0.2712]], "relaxed_in": "r²SCAN", "starting_structure": "a calculated one from the Alexandria database"}, "values": {"mean_charges_e": {"Ta": 1.56, "Mn": 0.93, "Pd": -0.51}, "charges_of_unlike_sites_e": {"Pd1": -0.58, "Pd2": -0.5, "Pd3": -0.57, "Pd4": -0.37}, "mean_basin_volumes_Å3": {"Ta": 12.9, "Mn": 11.6, "Pd": 16.5}}, "ground_state": {"method": "r²SCAN", "program": "our DFT code", "energy_above_hull_meV_per_atom": 93, "magnetic_order": "antiferromagnetic"}, "run_times": {"this_property": ["Our DFT code, r²SCAN single point with Bader charges (22 atoms, 320 k-points, spin-polarised): 2.3 min on 16 vCPUs (Intel Xeon)."]}}